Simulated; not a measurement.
{"material": "amorphous SiO₂/largely crystalline HfO₂ with an oxide layer of 75% Ta and 25% Ga", "family": "dipole layers between amorphous silica and largely crystalline hafnia", "design": {"dopant": "Ga", "codopant": "Ta", "share": 75}, "added_cations_1e14_per_cm2": {"Ga": 1.81, "Ta": 5.44}, "method": "Learned potentials made this structure. NEP89 quenched the two films, and PET-MAD relaxed them, and then, with every mass set to 25 u, melted the middle of the stack at 5000 K, held it at 3200 K for 4.5 ps, cooled it to 1400 K in 9 ps and then to 100 K, and relaxed it. r²SCAN at 500 eV (PAW, Γ point, dipole correction) then relaxed it for up to 12 steps, towards 0.12 eV/Å. Atoms tagged 0 stayed where the potentials put them, and those tagged 2 moved as one body. The undoped stacks' and crystalline oxides' values were calculated beforehand in the DFT code, with the same PAW files. A threshold shift is the vacuum step of a blank, which is the same stack with a layer of HfO₂, less this stack's.", "check_against_measurements": "This method missed its check: for six elements, differences between mean shifts were 0.32 V off, where 0.25 was allowed and predicting no change gives 0.44. That supports a large change's direction, and not its size. The other quantities are unchecked. No measured shift was compared for Ga.", "limits": "There is no silicon channel, gate metal or fixed charge, and the layer was put at the interface by hand. The potentials have no explicit long-range electrostatics. PET-MAD's energies favour large dipoles more than r²SCAN's do, so it probably exaggerates differences between layers. The slab's free faces can set its gap. The melt's height is fixed by an assumed volume for each oxide, which the added thickness mostly repeats.", "note": "This is one small glass. Its step scatters from glass to glass by 0.6 to 1.2 V, depending on the layer, so only the mean of many is a prediction. A state's shares are as the DFT code divides it among the atoms, and another division would give other shares.", "zero_of_the_shifts": "The blank only adds HfO₂ to HfO₂, which should shift nothing, yet its vacuum step lies 0.26 ± 0.05 V from that of the stack with no layer, for an unknown cause. So the zero of these shifts is unsure by about that much, and those from the blank were mostly more negative than the measured ones. This layer's mean shift is negative from the blank and positive from the stack with no layer, so the calculation doesn't show which way it moves a threshold.", "threshold_shift_of_all_cells_V": {"mean": -0.124, "standard_error": 0.075, "cells": 127, "mean_from_the_stack_with_no_layer": 0.145}, "r2SCAN": {"vacuum_step_hafnia_less_silica_eV": -1.713, "slab_gap_eV": 3.92, "highest_filled_state_shares": {"Si": 0.0, "O": 0.95, "Hf": 0.05, "Ta": 0.0, "Ga": 0.0}, "lowest_empty_state_shares": {"Si": 0.01, "O": 0.36, "Hf": 0.08, "Ta": 0.54, "Ga": 0.02}, "threshold_shift_V": 0.108, "largest_force_left_eV_per_angstrom": 0.079, "dopants": {"Ga": {"effective_coordination_number": 3.76, "oxygen_bond_angstrom": 1.853, "share_of_its_oxygens_on_Si": 0.67, "share_of_its_oxygens_on_Hf": 0.5}, "Ta": {"effective_coordination_number": 4.66, "oxygen_bond_angstrom": 1.916, "share_of_its_oxygens_on_Si": 0.14, "share_of_its_oxygens_on_Hf": 0.79}}, "Si_O_Si_bridges": 43, "oxygens_on_one_Si": 10, "O_O_bonds": 0}, "structure_from_the_learned_potentials": {"cell_angstrom": [10.5, 10.5, 30.0], "elements": "Si Si O O Si O O Si O Si Si Si O O O O Si Si O O O O Si O O O O O Si O Si O O O O O Si O Si O Si O O O O O O O O O Si O Si Si Si Si O Si O O O O O Si Si O O O O O O Si O Hf O Hf O O O O O O O O O Hf O Hf Hf O O O O O O Hf Hf O Hf Hf O O O O O O Hf Hf O Hf Hf Hf O O Hf O Hf O O Hf O Hf O O Hf Hf O Hf O O O O O O Hf O O O O Hf O Hf O O Ta O O Ta O O O O O Ta O Ta O O Ga O Ga O O Ta O O O O Ta O", "tags": "01100001000110100010110101011010010101101011100000010111000111101101010122212111112121121221121211112112222111212221222222221211222111221122111111111111111111111111111111", "positions_angstrom": [[4.136, 7.156, 6.622], [7.177, 9.828, 12.54], [5.956, 2.467, 13.198], [8.192, 3.64, 8.94], [0.783, 10.255, 6.274], [3.46, 0.611, 9.306], [5.888, 6.121, 8.841], [4.023, 6.4, 11.966], [10.328, 5.417, 8.219], [1.398, 2.364, 6.768], [1.23, 7.497, 6.193], [5.748, 5.343, 14.237], [8.207, 9.19, 11.449], [1.045, 3.868, 6.344], [2.654, 2.83, 10.371], [9.166, 0.664, 9.139], [3.33, 0.616, 7.699], [4.938, 7.411, 9.238], [4.613, 6.186, 13.47], [4.761, 0.127, 7.16], [2.49, 3.335, 14.777], [6.73, 4.936, 13.038], [5.347, 4.935, 7.819], [2.975, 0.908, 12.113], [4.253, 4.158, 8.728], [5.226, 4.078, 15.228], [7.31, 9.97, 7.375], [1.334, 6.473, 10.144], [9.144, 7.873, 11.345], [4.71, 5.647, 6.503], [8.689, 3.434, 10.441], [0.608, 2.029, 8.149], [0.932, 1.259, 5.639], [1.085, 0.639, 10.343], [3.703, 7.352, 8.181], [3.891, 4.926, 11.295], [5.804, 9.42, 7.443], [5.23, 2.688, 10.678], [8.245, 5.347, 12.643], [8.168, 1.87, 6.994], [10.493, 1.498, 9.535], [9.794, 10.191, 6.87], [5.992, 9.028, 13.375], [7.751, 2.466, 11.288], [2.654, 7.19, 12.28], [0.265, 6.257, 5.75], [1.03, 7.616, 7.823], [5.348, 8.243, 6.375], [2.071, 10.156, 7.292], [5.714, 8.797, 8.947], [7.937, 3.423, 7.367], [10.152, 2.779, 10.438], [8.584, 0.428, 7.617], [2.594, 1.207, 10.555], [4.022, 3.69, 10.261], [1.22, 6.703, 11.753], [6.418, 3.913, 7.19], [10.377, 4.962, 6.657], [2.784, 7.264, 5.765], [4.741, 7.33, 10.843], [0.134, 7.891, 12.017], [8.709, 4.842, 11.183], [7.83, 8.971, 16.11], [0.256, 6.779, 8.988], [6.277, 2.019, 11.716], [6.543, 6.316, 15.294], [2.973, 2.084, 7.069], [9.46, 7.473, 9.766], [0.846, 8.879, 5.423], [9.002, 0.976, 15.989], [8.918, 4.305, 6.412], [7.918, 10.416, 15.369], [3.608, 0.387, 24.513], [10.227, 7.385, 23.049], [6.094, 2.136, 22.749], [0.969, 4.137, 19.519], [6.091, 5.635, 22.757], [4.642, 7.411, 20.938], [3.85, 9.194, 15.759], [2.419, 1.23, 19.767], [10.137, 3.843, 16.199], [5.788, 7.899, 17.518], [0.842, 9.133, 22.757], [3.686, 2.307, 17.118], [0.84, 5.636, 22.763], [6.375, 3.985, 18.65], [10.1, 5.718, 18.794], [2.314, 2.136, 24.141], [0.495, 4.223, 13.991], [8.856, 3.884, 24.518], [8.817, 2.141, 22.554], [6.402, 0.615, 15.546], [1.202, 0.07, 17.505], [3.57, 2.142, 22.557], [7.623, 7.449, 20.361], [10.227, 3.885, 23.046], [3.379, 4.216, 16.542], [7.528, 3.23, 17.155], [2.956, 0.443, 16.781], [3.738, 9.158, 20.28], [6.092, 9.134, 22.754], [9.804, 9.076, 19.052], [8.698, 1.462, 18.777], [3.568, 9.133, 22.561], [3.605, 3.885, 24.516], [8.814, 5.634, 22.561], [2.313, 5.634, 24.146], [0.941, 7.601, 19.353], [1.765, 4.695, 17.628], [7.866, 1.744, 20.504], [2.313, 9.134, 24.145], [3.745, 5.62, 20.32], [8.856, 0.388, 24.508], [8.854, 7.385, 24.519], [7.562, 9.134, 24.142], [5.989, 2.151, 19.491], [10.23, 0.386, 23.041], [6.415, 3.884, 24.567], [3.565, 5.634, 22.559], [7.564, 2.136, 24.138], [3.605, 7.384, 24.514], [4.98, 0.386, 23.043], [6.417, 0.387, 24.567], [1.165, 3.884, 24.573], [4.051, 2.184, 20.408], [7.562, 5.634, 24.144], [10.063, 7.38, 20.952], [0.651, 0.514, 19.313], [1.167, 0.386, 24.567], [1.164, 7.387, 24.577], [6.414, 7.386, 24.57], [3.823, 9.735, 18.245], [3.27, 7.366, 18.921], [10.107, 4.098, 20.944], [4.976, 3.885, 23.042], [8.816, 9.131, 22.559], [5.005, 4.056, 20.941], [0.301, 2.516, 18.457], [0.842, 2.137, 22.754], [4.977, 7.383, 23.043], [0.642, 2.362, 13.227], [8.724, 5.704, 20.364], [2.684, 3.728, 20.32], [1.744, 9.241, 20.152], [0.369, 5.867, 16.73], [0.903, 5.28, 12.421], [8.151, 10.366, 13.761], [3.993, 7.845, 17.207], [7.365, 5.857, 18.174], [1.717, 0.446, 15.021], [4.674, 0.313, 20.961], [9.116, 4.759, 13.84], [4.526, 4.728, 18.398], [8.621, 9.016, 20.54], [7.294, 10.332, 20.494], [2.256, 1.64, 13.788], [1.176, 7.445, 17.345], [4.111, 1.087, 14.7], [5.049, 9.945, 14.587], [1.759, 5.994, 20.247], [5.564, 2.241, 14.899], [3.798, 6.254, 16.288], [7.693, 3.963, 20.167], [9.232, 2.438, 17.152], [9.82, 0.402, 20.949], [8.283, 6.932, 12.364], [9.189, 6.63, 16.278], [1.254, 5.737, 15.143], [7.421, 7.104, 16.71], [6.324, 0.405, 11.676]]}, "structure_after_r2SCAN": {"cell_angstrom": [10.5, 10.5, 30.0], "elements": "Si Si O O Si O O Si O Si Si Si O O O O Si Si O O O O Si O O O O O Si O Si O O O O O Si O Si O Si O O O O O O O O O Si O Si Si Si Si O Si O O O O O Si Si O O O O O O Si O Hf O Hf O O O O O O O O O Hf O Hf Hf O O O O O O Hf Hf O Hf Hf O O O O O O Hf Hf O Hf Hf Hf O O Hf O Hf O O Hf O Hf O O Hf Hf O Hf O O O O O O Hf O O O O Hf O Hf O O Ta O O Ta O O O O O Ta O Ta O O Ga O Ga O O Ta O O O O Ta O", "tags": "01100001000110100010110101011010010101101011100000010111000111101101010122212111112121121221121211112112222111212221222222221211222111221122111111111111111111111111111111", "positions_angstrom": [[4.136, 7.156, 6.622], [7.217, 9.882, 12.473], [6.114, 2.466, 13.229], [8.192, 3.64, 8.94], [0.783, 10.255, 6.274], [3.46, 0.611, 9.306], [5.888, 6.121, 8.841], [4.022, 6.42, 11.954], [10.328, 5.417, 8.219], [1.398, 2.364, 6.768], [1.23, 7.497, 6.193], [5.818, 5.42, 14.16], [8.244, 9.23, 11.401], [1.045, 3.868, 6.344], [2.671, 2.831, 10.384], [9.166, 0.664, 9.139], [3.33, 0.616, 7.699], [4.938, 7.411, 9.238], [4.655, 6.258, 13.441], [4.761, 0.127, 7.16], [2.53, 3.418, 14.662], [6.728, 4.987, 12.916], [5.347, 4.935, 7.819], [3.014, 0.891, 12.081], [4.253, 4.158, 8.728], [5.297, 4.167, 15.148], [7.31, 9.97, 7.375], [1.361, 6.505, 10.121], [9.171, 7.91, 11.321], [4.71, 5.647, 6.503], [8.731, 3.465, 10.422], [0.608, 2.029, 8.149], [0.932, 1.259, 5.639], [1.084, 0.639, 10.34], [3.703, 7.352, 8.181], [3.881, 4.941, 11.301], [5.804, 9.42, 7.443], [5.257, 2.742, 10.721], [8.258, 5.382, 12.569], [8.168, 1.87, 6.994], [10.493, 1.501, 9.532], [9.794, 10.191, 6.87], [6.046, 9.072, 13.314], [7.808, 2.505, 11.29], [2.65, 7.191, 12.289], [0.265, 6.257, 5.75], [1.03, 7.616, 7.823], [5.348, 8.243, 6.375], [2.071, 10.156, 7.292], [5.714, 8.797, 8.947], [7.937, 3.423, 7.367], [10.186, 2.803, 10.418], [8.584, 0.428, 7.617], [2.594, 1.207, 10.541], [4.032, 3.704, 10.267], [1.224, 6.733, 11.724], [6.418, 3.913, 7.19], [10.377, 4.962, 6.657], [2.784, 7.264, 5.765], [4.73, 7.351, 10.836], [0.158, 7.937, 11.989], [8.736, 4.9, 11.11], [7.927, 9.084, 16.044], [0.256, 6.779, 8.988], [6.336, 2.066, 11.717], [6.666, 6.368, 15.194], [2.973, 2.084, 7.069], [9.468, 7.482, 9.753], [0.846, 8.879, 5.423], [9.031, 1.113, 15.872], [8.918, 4.305, 6.412], [7.958, 10.522, 15.29], [3.728, 0.575, 24.324], [10.348, 7.573, 22.86], [6.214, 2.324, 22.56], [1.075, 4.292, 19.343], [6.211, 5.823, 22.567], [4.768, 7.583, 20.755], [3.857, 9.284, 15.605], [2.54, 1.444, 19.501], [10.221, 3.978, 16.065], [5.817, 7.948, 17.317], [0.962, 9.322, 22.568], [3.864, 2.428, 16.954], [0.96, 5.824, 22.573], [6.451, 4.18, 18.537], [10.219, 5.89, 18.611], [2.435, 2.324, 23.952], [0.487, 4.26, 13.926], [8.976, 4.072, 24.329], [8.937, 2.329, 22.364], [6.426, 0.662, 15.498], [1.325, 0.142, 17.371], [3.69, 2.33, 22.368], [7.744, 7.661, 20.197], [10.347, 4.073, 22.857], [3.451, 4.328, 16.382], [7.588, 3.403, 17.028], [3.074, 0.558, 16.661], [3.877, 9.327, 20.101], [6.212, 9.322, 22.565], [9.924, 9.258, 18.863], [8.783, 1.656, 18.644], [3.688, 9.321, 22.371], [3.726, 4.073, 24.326], [8.934, 5.822, 22.372], [2.434, 5.822, 23.957], [1.066, 7.793, 19.171], [1.852, 4.827, 17.462], [7.951, 1.963, 20.364], [2.433, 9.322, 23.955], [3.821, 5.799, 20.157], [8.976, 0.576, 24.319], [8.975, 7.573, 24.33], [7.683, 9.322, 23.953], [6.104, 2.332, 19.334], [10.351, 0.574, 22.852], [6.535, 4.072, 24.378], [3.685, 5.822, 22.37], [7.684, 2.324, 23.949], [3.725, 7.572, 24.325], [5.1, 0.574, 22.854], [6.537, 0.575, 24.378], [1.285, 4.072, 24.384], [4.15, 2.371, 20.211], [7.682, 5.822, 23.955], [10.187, 7.574, 20.761], [0.765, 0.689, 19.13], [1.288, 0.574, 24.378], [1.285, 7.575, 24.388], [6.534, 7.574, 24.381], [3.965, 9.866, 18.076], [3.352, 7.525, 18.776], [10.202, 4.274, 20.753], [5.097, 4.073, 22.853], [8.937, 9.319, 22.37], [5.122, 4.248, 20.74], [0.392, 2.663, 18.281], [0.963, 2.325, 22.565], [5.097, 7.571, 22.854], [0.651, 2.405, 13.159], [8.833, 5.892, 20.165], [2.766, 3.911, 20.212], [1.883, 9.424, 19.981], [0.476, 6.029, 16.565], [0.854, 5.304, 12.341], [8.184, 10.447, 13.687], [4.016, 7.935, 17.026], [7.496, 6.03, 18.113], [1.754, 0.531, 14.945], [4.765, 0.505, 20.773], [9.094, 4.751, 13.769], [4.594, 4.867, 18.246], [8.746, 9.222, 20.36], [7.417, 10.54, 20.354], [2.276, 1.705, 13.702], [1.347, 7.59, 17.153], [4.154, 1.17, 14.613], [5.082, 10.036, 14.461], [1.842, 6.16, 20.063], [5.598, 2.315, 14.905], [3.857, 6.345, 16.108], [7.777, 4.154, 20.053], [9.279, 2.59, 17.01], [9.969, 0.567, 20.774], [8.318, 6.976, 12.35], [9.269, 6.728, 16.129], [1.313, 5.838, 14.966], [7.516, 7.23, 16.589], [6.35, 0.451, 11.618]]}, "run_times": ["melt and quench of 2 cells with the learned potential PET-MAD, 64 runs (170 atoms): 2,412 to 5,219 s each on 4 vCPUs (AMD EPYC, Intel Xeon).", "r²SCAN relaxation, 128 runs (170 atoms): 120 to 754 s each on 16 vCPUs (AMD EPYC, Intel Xeon).", "HSE06 single point, 4 runs (170 atoms): 473 to 785 s each on 16 vCPUs (AMD EPYC, Intel Xeon)."]}